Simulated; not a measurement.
{"material": "amorphous Hf₅₆Si₃₈Al₆ oxynitride with 43% N", "family": "amorphous high-κ oxides", "design": {"base": "Hf", "second": "Si", "second_percent": 38, "third": "Al", "third_percent": 6, "fourth": null, "fourth_percent": 0, "nitrogen": 43}, "nominal_atomic_percent": {"Al": 2.29, "Hf": 21.36, "N": 26.6, "O": 35.26, "Si": 14.5}, "method": "One cell of this glass, which learned potentials quenched from the melt and DFT then relaxed. One cell's values scatter about the glass's. Springs kept the hot anions from pairing. So fast a quench leaves more disorder than a real glass has, and the composition may really crystallise or unmix. VASP then calculated the cells in r²SCAN+rVV10 at one k-point, without spin. A cell counts as relaxed if no force is over 0.15 eV/Å. A learned potential proposes how the ions follow a strain or a field, and directions in which it slides are pinned. That can leave one cell's modulus a fifth too high. The moduli are Voigt's averages, an upper bound. Neighbours are counted within 1.32 times the cation's usual distance to its three nearest anions, and their means are over the cations. The mean bond length averages each kind of bond's median. The formation energy is from the elements' crystals and molecules, whose runs had their own cutoff and k-meshes, with no correction. The electrons' responses are plain r²SCAN's. The spectrum is of independent electrons on a finer mesh, with the empty bands raised by HSE06's shift. Tauc's line is fitted where α is 30,000 to 200,000 per cm, and no gap is given where it ends well below the cells' lowest transitions. The index is at 633 nm, from ε∞ in a finite field, with that spectrum's dispersion.", "check_against_measurements": {"summary": "Against measurements on dense films and bulk glasses of oxides and oxynitrides, this method's mean error, and its root-mean-square error in a change, were: density 1% low and 5% (45 cases); Young's modulus 18% low and 21% (29 cases); index 1% high and 3% (34 cases); dielectric constant κ 3% low and 37% (76 cases); Tauc gap 13% low and 23% (31 cases, and 1 with no value). Over amorphous materials of all sorts, they were 1% high and 2% for 50 bond lengths, and 1% high and 13% for 53 coordination numbers. No formation energy or thermal conductivity was compared.", "properties": {"density": {"bar": "met", "least_change_taken_as_resolved": "12%"}, "Young's modulus": {"bar": "missed, with an error in a change of 21% (23% among films), against a bar of 11% and 64% for predicting no change", "least_change_taken_as_resolved": "26%"}, "refractive index": {"bar": "missed, with an error in a change of 4.1% among films, against a bar of 3.5% and 19% for predicting no change", "least_change_taken_as_resolved": "7%"}, "dielectric constant κ": {"bar": "missed, with an error in a change of 37% (45% among films), against a bar of 15% and 90% for predicting no change", "least_change_taken_as_resolved": "57%"}, "Tauc gap": {"bar": "missed, with an error in a change of 23%, against a bar of 9% and 39% for predicting no change", "least_change_taken_as_resolved": "26%"}, "mean bond length": {"bar": "missed, with an error in a change of 2.7% among films, against a bar of 2% and 22% for predicting no change", "least_change_taken_as_resolved": "4%"}, "mean coordination number": {"bar": "missed, with an error in a change of 13% (15% among films), against a bar of 10% and 69% for predicting no change", "least_change_taken_as_resolved": "17%"}}}, "atoms_in_the_cell": {"Al": 2, "Hf": 21, "N": 26, "O": 36, "Si": 15}, "density_g_per_cm3": 6.855, "youngs_modulus_gpa": 141.966, "mean_coordination": 5.026, "mean_bond_length_angstrom": 1.982, "formation_energy_ev_per_atom": -2.478, "bulk_modulus_gpa": 107.143, "shear_modulus_gpa": 55.492, "failures": [], "structure_from_the_learned_potential": {"cubic_cell_side_angstrom": 10.792, "positions_angstrom": {"Al": [[2.37, 2.582, 3.518], [1.239, 6.785, 6.405]], "Hf": [[7.871, 3.621, 9.134], [4.251, 6.03, 6.848], [7.835, 4.716, 6.16], [2.471, 8.715, 0.953], [1.703, 4.792, 1.802], [7.268, 6.896, 9.396], [9.441, 5.179, 3.284], [0.914, 10.611, 9.123], [3.916, 7.415, 4.048], [8.858, 7.991, 5.379], [9.911, 7.168, 0.77], [4.253, 5.908, 0.484], [5.714, 8.724, 7.303], [8.275, 10.053, 10.018], [10.124, 2.353, 1.045], [2.704, 1.632, 0.723], [5.352, 4.213, 4.082], [3.911, 0.223, 8.981], [8.69, 10.213, 2.342], [6.491, 1.231, 1.201], [0.245, 0.578, 4.441]], "N": [[2.591, 6.904, 7.598], [4.639, 7.932, 5.817], [5.773, 5.115, 2.106], [8.974, 8.94, 0.834], [8.088, 6.036, 1.76], [9.688, 3.33, 9.975], [3.282, 7.421, 10.437], [2.709, 10.477, 10.638], [2.282, 0.481, 7.74], [1.396, 2.752, 1.874], [6.148, 2.612, 8.341], [10.607, 5.277, 1.609], [5.758, 7.783, 3.089], [5.794, 4.354, 6.188], [7.897, 9.287, 4.015], [2.934, 4.4, 0.086], [1.146, 8.51, 9.298], [0.651, 1.445, 10.383], [0.78, 8.097, 1.895], [9.327, 1.379, 5.306], [3.974, 4.365, 8.164], [1.5, 2.241, 5.279], [9.394, 7.096, 9.567], [6.619, 10.123, 1.762], [8.193, 0.733, 8.111], [10.451, 7.626, 6.861]], "O": [[3.899, 9.054, 8.507], [10.384, 0.677, 2.645], [5.534, 0.036, 7.586], [2.835, 0.033, 5.206], [3.179, 9.148, 2.955], [1.792, 7.415, 4.62], [4.043, 2.158, 6.568], [1.455, 5.027, 6.305], [5.158, 10.388, 3.996], [8.672, 0.854, 0.592], [8.667, 3.156, 7.188], [5.58, 6.845, 8.182], [1.403, 3.565, 8.729], [7.556, 8.166, 6.791], [10.082, 4.296, 5.131], [1.647, 4.325, 3.833], [4.074, 2.886, 3.764], [3.206, 6.331, 2.128], [7.601, 1.303, 3.082], [10.626, 1.621, 7.84], [7.577, 3.14, 0.981], [7.841, 5.338, 8.068], [6.783, 4.964, 10.316], [3.436, 2.16, 9.626], [0.083, 9.378, 4.374], [2.688, 0.832, 2.882], [8.059, 6.161, 4.823], [4.016, 5.536, 4.727], [9.857, 9.662, 8.763], [4.637, 1.767, 1.248], [9.495, 3.08, 2.963], [7.492, 3.52, 4.397], [10.173, 7.005, 3.877], [6.318, 0.552, 9.971], [6.911, 8.862, 9.225], [6.091, 7.156, 0.427]], "Si": [[3.568, 10.545, 3.748], [0.645, 8.015, 3.579], [2.718, 7.905, 8.898], [8.49, 2.262, 4.005], [7.122, 4.666, 1.124], [10.399, 8.035, 8.527], [9.161, 1.599, 7.043], [6.337, 9.397, 3.279], [0.899, 3.98, 5.27], [2.931, 3.731, 9.31], [6.496, 6.789, 1.99], [6.594, 1.014, 8.377], [4.996, 3.316, 7.325], [0.189, 2.605, 9.185], [2.676, 1.307, 6.301]]}}, "structure_relaxed_by_dft": {"cubic_cell_side_angstrom": 10.775, "positions_angstrom": {"Al": [[2.328, 2.67, 3.509], [1.235, 6.834, 6.394]], "Hf": [[7.848, 3.596, 9.081], [4.228, 6.013, 6.8], [7.858, 4.708, 6.15], [2.421, 8.657, 0.885], [1.625, 4.884, 1.775], [7.229, 6.876, 9.334], [9.372, 5.097, 3.31], [0.927, 10.63, 9.156], [3.888, 7.432, 4.012], [8.811, 7.963, 5.358], [9.842, 7.08, 0.767], [4.264, 5.867, 0.471], [5.705, 8.704, 7.285], [8.266, 10.018, 10.066], [10.128, 2.477, 1.087], [2.71, 1.678, 0.727], [5.36, 4.21, 4.077], [3.931, 0.249, 8.968], [8.758, 10.201, 2.398], [6.537, 1.24, 1.21], [0.346, 0.542, 4.404]], "N": [[2.593, 6.922, 7.582], [4.628, 7.918, 5.794], [5.765, 5.124, 2.095], [9.055, 8.927, 0.883], [8.07, 6.071, 1.771], [9.642, 3.325, 9.928], [3.349, 7.425, 10.408], [2.703, 10.475, 10.608], [2.276, 0.484, 7.731], [1.415, 2.834, 1.869], [6.122, 2.574, 8.326], [10.438, 5.054, 1.535], [5.71, 7.81, 3.04], [5.798, 4.31, 6.164], [7.845, 9.27, 4.05], [2.882, 4.419, 0.069], [1.169, 8.486, 9.372], [0.672, 1.499, 10.397], [0.821, 7.784, 1.867], [9.371, 1.31, 5.306], [3.969, 4.357, 8.142], [1.487, 2.304, 5.279], [9.358, 7.089, 9.551], [6.677, 10.103, 1.747], [8.199, 0.689, 8.105], [10.452, 7.706, 6.861]], "O": [[3.918, 9.057, 8.484], [10.449, 0.703, 2.624], [5.543, 0.016, 7.561], [2.69, 0.049, 5.149], [3.064, 9.159, 2.915], [1.782, 7.437, 4.642], [4.035, 2.127, 6.547], [1.47, 5.075, 6.292], [5.081, 10.375, 3.945], [8.678, 0.849, 0.632], [8.622, 3.099, 7.148], [5.541, 6.817, 8.157], [1.389, 3.569, 8.676], [7.549, 8.038, 6.816], [10.013, 4.337, 5.223], [1.526, 4.407, 3.819], [4.034, 2.932, 3.756], [3.236, 6.329, 2.102], [7.624, 1.27, 3.113], [10.623, 1.6, 7.845], [7.664, 3.165, 1.123], [7.848, 5.317, 8.045], [6.791, 4.914, 10.307], [3.439, 2.176, 9.605], [0.007, 9.331, 4.167], [2.636, 0.891, 2.867], [8.0, 6.139, 4.775], [4.038, 5.558, 4.685], [9.869, 9.661, 8.815], [4.668, 1.774, 1.239], [9.579, 3.015, 3.081], [7.526, 3.518, 4.368], [10.16, 6.898, 3.909], [6.341, 0.553, 9.967], [6.911, 8.848, 9.208], [6.102, 7.141, 0.387]], "Si": [[3.491, 10.545, 3.702], [0.63, 7.904, 3.543], [2.745, 7.907, 8.885], [8.51, 2.212, 4.05], [7.135, 4.677, 1.142], [10.396, 8.042, 8.55], [9.164, 1.547, 7.034], [6.314, 9.406, 3.255], [0.861, 4.022, 5.292], [2.91, 3.739, 9.276], [6.478, 6.812, 1.971], [6.604, 0.984, 8.361], [4.986, 3.295, 7.306], [0.181, 2.614, 9.174], [2.631, 1.331, 6.304]]}}, "run_times": ["melt and quench on the learned potential PET-MAD-S 1.6 (with VASP's single points, to correct its pressure), 6 runs (97 to 102 atoms): 8,174 to 8,925 s each on 4 vCPUs (AMD EPYC).", "r²SCAN+rVV10 relaxation in VASP, 6 runs (97 to 102 atoms): 287 to 894 s each on 16 vCPUs (AMD EPYC).", "r²SCAN response to a field in VASP, 4 runs (97 to 102 atoms): 1,320 to 1,897 s each on 16 vCPUs (AMD EPYC).", "r²SCAN+rVV10 force constants in VASP, 4 runs (97 to 102 atoms): 493 to 638 s each on 16 vCPUs (AMD EPYC, Intel Xeon).", "r²SCAN+rVV10 elastic constants in VASP, 6 runs (97 to 102 atoms): 904 to 1,800 s each on 16 vCPUs (AMD EPYC).", "HSE06 levels in VASP, 4 runs (97 to 102 atoms): 133 to 344 s each on 16 vCPUs (AMD EPYC, Intel Xeon).", "r²SCAN optical spectrum in VASP, 4 runs (97 to 102 atoms): 573 to 689 s each on 16 vCPUs (AMD EPYC)."]}